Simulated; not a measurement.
{"step": "Hf(MeCp)(NH2)* → Hf(MeCp)(NH)* + H*", "abbreviations": {"MeCp": "methylcyclopentadienyl, C6H7"}, "face": "HfN(100)", "about": "Part of a network of reactions for the thermal atomic layer deposition of HfN on itself. The slab was cut from the crystal at rev-vdW-DF2's lattice (a = 4.529 Å), and is 6.9 Å thick, with its lowest 50% of atoms held and Hf and N outermost. In rev-vdW-DF2 it had the lowest surface energy of 6 endings with the film's own formula, of 6 low-index faces that aren't polar, each in its smallest cell. In rev-vdW-DF2's tests of this slab with Cl, CO and an adatom, a finer k-mesh than the energies' moved an energy of adsorption by up to 0.02 eV (1.1%), a wider cell (where the site was the same) by 0.01 eV (0.6%), and more held layers by 0.07 eV (3.0%), where the percentages are of those energies' mean size. Its low work function can bring the program's warning of density in the vacuum, but 7.5 Å more vacuum moved the energies of NH₃, NH₂ and Br by at most 0.001 eV (0.1% of their binding). Vibrations are taken on a rigid slab, so by the reduced mass the stretch of a bond to one of its N, other than H's, can be a quarter or more too low.", "method": "Plane-wave PAW DFT in our DFT code. rev-vdW-DF2 made the structures and vibrations, from starts that learned potentials proposed, and r²SCAN+rVV10, optB88-vdW and RPBE are single points on those structures. optB88-vdW is close kin to rev-vdW-DF2, so their agreement shows little, and RPBE has no dispersion, so it binds large fragments too weakly. A star marks what is adsorbed. Each fragment is alone in its cell on a clean face, where a film that grows is crowded and rough. Energies are electronic, with no zero-point energy unless they say so. The slab is Hf40N40, with its lowest 40 atoms held, in a cell of 1.03 nm² by 27.5 Å, with a dipole correction. Its k-mesh is 2×2 shifted for structures and 3×3 for energies, which are extrapolated from a Gaussian smearing of 0.2 eV. Each energy had a search for lower electronic states. rev-vdW-DF2's also tested for a magnet, and the other methods have spin only where it found one. Wavenumbers are with the slab held still, so by the reduced mass the stretch of a bond to one of its atoms is too low, by up to about half where that atom is much the lighter. Reactants and products are each at their lowest found, and apart, from runs that aren't among those timed here. Atoms count as bonded within 1.22 times the sum of their covalent radii plus 0.1 Å, and hollows of different stacking aren't told apart.", "search": "The learned potential PET-MAD began 18 scans and 40 guesses with the bonds half made, and refined the lowest, which it also tried at 24 other places. Another learned potential climbed from 32 copies of the lowest tops. DFT tried 3 of the lowest paths, and a lower one may exist. Moves between sites and conformers are taken to be faster than the step. One calculator jumped between all these structures, which is the likely cause of any warning on its trajectory's energy.", "known_errors": ["Against 15 barriers of small molecules on Ru, Rh, Ir and NiAl, derived from measurements (three are those of functionals that match molecular beams, one of them RPBE), the mean absolute error was 0.41 eV (46% of the mean size) in rev-vdW-DF2, 0.50 (55%) in r²SCAN+rVV10, 0.35 (39%) in optB88-vdW and 0.16 (18%) in RPBE. On average rev-vdW-DF2 put the 7 from the gas 0.56 eV (77%) too low, the 5 splittings on the surface 0.29 eV (31%) too low and the 3 recombinations 0.28 eV (22%) too high. In rev-vdW-DF2, 29 differences between them of over 0.2 eV (0.87 on average) were 58% off, and 86% had the right sign. So rev-vdW-DF2 missed our pass mark (0.2 eV and 25%, with differences under 50% off and 85% right in sign). RPBE met it. Trends between faces are barely tested. No measured case had a halogen, a precursor or a large ligand, or was on Mo or a silicide.", "In all 26 whole reactions that were checked against tabulated enthalpies (of metal halides, carbonyls and RuO₄), all four methods put the way from the gaseous precursor to the film too far uphill, by a mean 1.6 to 1.9 eV a molecule (47% to 57% of the mean size). Their spread doesn't show this error, and how it's shared among the steps is unknown.", "A random 162 steps were searched again on PET-MAD alone, about three times as hard and from another seed. In rev-vdW-DF2 its top was over 0.1 eV lower (about 14% of a typical barrier) in 24, and that much higher in 11. Only 10 of the lower ones were converged saddles that lead to the products, and those were at most 0.5 eV lower.", "As a test of the program alone, VASP made r²SCAN+rVV10 single points on the same structures for 1099 steps of smaller fragments without spin. Its barriers differed from our DFT code's by a mean 0.004 eV (0.6% of their mean size), and by at most 0.03."], "outcome": "The top is a saddle that was converged on DFT's forces, with a negative curvature along its mode. DFT relaxations from its two sides gave the structures before and after it. Those could stop at 0.05 eV/Å, so either may be a shelf and no true minimum.", "top_above_the_reactants_eV": {"rev-vdW-DF2": 0.71, "r²SCAN+rVV10": 0.74, "optB88-vdW": 0.72, "RPBE": 0.83, "range": "0.12 eV, 16% of their mean size (0.03 eV without RPBE)"}, "reaction_energy_eV": {"rev-vdW-DF2": -0.21, "r²SCAN+rVV10": -0.43, "optB88-vdW": -0.38, "RPBE": -0.27, "range": "0.22 eV, 68% of their mean size (0.22 eV without RPBE)", "signs": "agree"}, "rates": {"about": "By transition-state theory, at kT/h over the highest in free energy of the top and the two sides, with no tunnelling, diffusion or count of equivalent paths. Where two fragments meet, a constant is per site, and is to be multiplied by both coverages. The adsorbate's atoms vibrate harmonically on a rigid slab, with imaginary modes and those under 50 cm⁻¹ raised to that, which understates the entropy of what is loosely bound.", "°C": [200, 300, 400], "forward": {"rev-vdW-DF2_zero_point_change_to_the_top_eV": -0.15, "rev-vdW-DF2_prefactor_over_the_top_at_300_°C_per_s": "3.4e+12", "log10_rate_constant_per_s": {"rev-vdW-DF2": [6.5, 7.6, 8.3], "r²SCAN+rVV10": [6.2, 7.3, 8.1], "optB88-vdW": [6.4, 7.5, 8.3], "RPBE": [5.2, 6.5, 7.4], "range": [1.3, 1.1, 0.9], "range_without_RPBE": [0.3, 0.3, 0.2]}}, "backward": {"rev-vdW-DF2_zero_point_change_to_the_top_eV": 0.02, "rev-vdW-DF2_prefactor_over_the_top_at_300_°C_per_s": "4.0e+12", "log10_rate_constant_per_s": {"rev-vdW-DF2": [2.6, 4.4, 5.6], "r²SCAN+rVV10": [0.0, 2.2, 3.7], "optB88-vdW": [0.7, 2.8, 4.3], "RPBE": [0.7, 2.8, 4.2], "range": [2.6, 2.2, 1.9], "range_without_RPBE": [2.6, 2.2, 1.9]}}}, "in_rev-vdW-DF2": {"apart": {"Hf(MeCp)(NH2)*": "Hf to 4 Hf and 1 N; C to 1 Hf; N to 1 Hf", "Hf(MeCp)(NH)*": "Hf to 4 Hf and 1 N; N to 1 Hf", "H*": "H to 1 Hf"}, "along_the_path": {"before": {"eV_against_the_top_on_the_structures_mesh": -0.7, "parting_N15–H17_Å": 1.03, "bonded": "Hf to 4 Hf and 1 N; C to 1 Hf; N to 1 Hf"}, "top": {"eV_against_the_top_on_the_structures_mesh": 0.0, "parting_N15–H17_Å": 1.4, "bonded": "Hf to 4 Hf and 1 N; N to 1 Hf"}, "after": {"eV_against_the_top_on_the_structures_mesh": -1.74, "parting_N15–H17_Å": 2.93, "bonded": "Hf to 4 Hf and 1 N; N to 1 Hf; H to 1 Hf"}}, "at_the_top": {"bonds_to_the_slab_Å": {"Hf1–N(s)": [2.15], "Hf1–Hf(s)": [3.16, 3.18, 3.19, 3.19], "N15–Hf(s)": [2.25]}, "own_bonds_Å": {"Hf1–C6": 2.53, "C2–C6": 1.5, "Hf1–C7": 2.51, "C6–C7": 1.44, "Hf1–C9": 2.52, "C7–C9": 1.43, "Hf1–C11": 2.52, "C9–C11": 1.42, "Hf1–C13": 2.53, "C6–C13": 1.42, "C11–C13": 1.42, "Hf1–N15": 2.02, "Hf1–H17": 1.97}, "bader_charge_e": -0.31, "bader_charges_e": {"Hf1": 1.45, "C2": 0.04, "C6": -0.12, "C7": -0.28, "C9": -0.16, "C11": -0.16, "C13": -0.16, "N15": -1.31}, "work_function_eV": {"clean": 2.87, "with_it": 2.9}, "d_band_centre_of_the_bonded_atoms_when_clean_eV": 1.44, "largest_move_of_a_slab_atom_Å": 0.16, "wavenumbers_cm-1": "1321i 48 64 70 87 92 132 158 173 198 251 270 318 330 359 538 594 599 616 622 686 742 766 825 830 850 879 919 962 994 1011 1028 1055 1198 1221 1328 1352 1373 1382 1430 1435 1465 1531 2914 2963 2988 3008 3116 3129 3142 3429", "structure_Å": "Hf1 0.00 0.00 2.13; C2 1.20 -3.11 3.55; H3 0.94 -3.95 4.22; H4 2.15 -2.68 3.89; H5 1.35 -3.52 2.54; C6 0.11 -2.09 3.56; C7 -1.12 -2.14 2.81; H8 -1.43 -3.00 2.20; C9 -1.97 -1.09 3.26; H10 -2.98 -0.88 2.90; C11 -1.28 -0.37 4.26; H12 -1.65 0.51 4.78; C13 -0.01 -0.99 4.45; H14 0.76 -0.67 5.15; N15 1.16 1.66 2.21; H16 1.68 2.22 2.88; H17 1.91 0.49 2.04; Hf(s) 2.10 -1.03 -0.03; Hf(s) -1.02 -2.06 -0.09; Hf(s) 1.05 2.10 0.01; Hf(s) -2.06 1.07 -0.06; N(s) 0.02 0.03 -0.02"}}, "run_times": ["a search for a fragment's poses with the learned potential PET-MAD (97 atoms): 577 s on 16 vCPUs (Intel Xeon).", "a search for a step's saddles with the learned potential PET-MAD (97 atoms): 548 s on 16 vCPUs (AMD EPYC).", "rev-vdW-DF2 search for a saddle and its ends in our DFT code, with the learned potential PET-MAD choosing the steps, 2 runs (97 atoms): 1,328 to 1,571 s each on 16 vCPUs (Intel Xeon).", "rev-vdW-DF2 relaxation of a slab in our DFT code (80 atoms): 41 s on 16 vCPUs (AMD EPYC).", "rev-vdW-DF2 single point on a slab in our DFT code, with a search for lower electronic states, 3 runs (80 to 97 atoms): 36 to 907 s each on 16 vCPUs (AMD EPYC, Intel Xeon).", "r²SCAN+rVV10 single point on a slab in our DFT code, with a search for lower electronic states, 2 runs (80 to 97 atoms): 328 to 499 s each on 16 vCPUs (Intel Xeon).", "optB88-vdW single point on a slab in our DFT code, with a search for lower electronic states, 2 runs (80 to 97 atoms): 99 to 125 s each on 16 vCPUs (Intel Xeon).", "RPBE single point on a slab in our DFT code, with a search for lower electronic states, 2 runs (80 to 97 atoms): 88 to 116 s each on 16 vCPUs (Intel Xeon).", "searches for saddles and their ends with a learned potential, and not DFT (97 atoms): 18 s on one shared H100.", "rev-vdW-DF2 force constants of an adsorbate by finite differences in our DFT code, 3 runs (97 atoms): 804 to 1,049 s each on 16 vCPUs (AMD EPYC, Intel Xeon)."]}